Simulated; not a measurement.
{"formula": "SrTiVO5", "space_group": "C2/c", "property": "magnetic ground state among collinear orders", "method": {"name": "r²SCAN+U (U = 1.4 eV on Ti and 1 eV on V)", "program": "dft", "known_error": "On oxides and halides with a U in our tests, it told rightly whether a magnet has a net moment or is an antiferromagnet in 158 of 184, missed measured ordered moments by 0.3 μB on average, and gave an order to 10 of 11 that really have none. Its competing phases and elements may have used any of our builds. Put on one zero, their energies agreed within 0.13 meV per atom in nine of ten, but about one magnetic run in fifty ended in another state."}, "notes": ["The moments are spins alone, and a site's is that within a sphere whose radius is about 0.4 of its atom's shortest bond.", "A U can give moments to a compound with one d electron that really has none, as it does the metal SrVO₃, and VO₂, whose ions really pair."], "caution": "Some of these results are doubtful; see the notes after them.", "values": {"magnetic_order": "ferromagnetic", "kind_of_order_is_decided_in_this_method": false, "net_moment_μB_per_formula_unit": 1.0, "magnetisation_T": 0.11, "site_moments_μB": {"Ti": 0.06, "V": 0.7}, "list_of_orders": [{"order": "parallel spins", "energy_meV_per_magnetic_atom": 0}, {"order": "spins opposed in none of the V–V pairs at 4.11 Å and all at 4.93 Å", "energy_meV_per_magnetic_atom": 0.1}, {"order": "spins opposed in half of the V–V pairs at 4.11 Å and half at 4.93 Å", "energy_meV_per_magnetic_atom": 0.2}, {"order": "spins opposed in all of the V–V pairs at 4.11 Å and all at 4.93 Å", "energy_meV_per_magnetic_atom": 0.2}]}, "structure": {"cell": {"a": 6.699, "b": 9.246, "c": 7.217, "beta": 111.82}, "sites": [["Sr", "4e", 0, 0.3263, 0.25], ["Ti", "4a", 0, 0, 0], ["V", "4e", 0, 0.6814, 0.25], ["O", "4e", 0, 0.0593, 0.25], ["O", "8f", 0.0923, 0.2007, 0.6007], ["O", "8f", 0.187, 0.4391, 0.919]], "relaxed_in": "r²SCAN+U (U = 1.4 eV on Ti and 1 eV on V)", "starting_structure": "a calculated one from the Alexandria database"}, "ground_state": {"method": "r²SCAN+U", "program": "dft", "energy_above_hull_meV_per_atom": 53}, "notes_on_the_results": {"notes": ["By their coarse meshes of k-points, the list's energies can be several meV off.", "The lowest orders that were compared lie within 1 meV per magnetic atom of each other, so in this method the crystal would order only below about 10 K, if at all, unless other pairs of spins couple more strongly.", "In a separate calculation of its elastic constants at 0 K, a strain lowered the structure's energy, so it came out mechanically unstable. These values are for it undistorted.", "The magnetic order is undecided, since the lowest states are too close to rank with confidence. One of them has opposed spins and no net moment, and the values are for another.", "This is the lowest state found from 11 collinear starts. The list's distances and energies, per V, are from rougher runs with fewer k-points, on the structure relaxed from parallel spins. The gap depends on the order: in r²SCAN+U and on the same k-points, another state, with opposed spins and no net moment, has a gap that is 0.39 eV wider. The list leaves out further states, from +0.3 up.", "The electrons with a U may settle in several states, and this is the lowest that a search found in this cell."]}}